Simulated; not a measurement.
{"property": "XPS core-level shifts at a defect", "host": "bulk hexagonal BN", "formula": "BN", "space_group": "P6_3/mmc", "defect": "Al on a site of B next to B on a site of N", "symbol": "Al_B–B_N(0)", "charge": 0, "series": ["Core-level shifts of Al in bulk hexagonal BN", "Core-level shifts of the host's atoms around a guest on a site of B next to B on a site of N in bulk hexagonal BN"], "method": "Every value is calculated by DFT, and not measured, in the plane-wave PAW program VASP 6.6.1. The cell has 168 sites, on the measured lattice (Wyckoff, Crystal Structures, volume 1, 1963), with one mean-value k-point, a cutoff of 410 eV and the PAW files Al_GW, B_GW and N. The start is the lowest state of this charge in an earlier search of many sites, shapes and spins, in r²SCAN and HSE06. Its relaxation is in the meta-GGA r²SCAN, as a closed shell. That state's bonds, charges and core levels are used to choose at most three atoms, within 5.5 Å of the defect. On that structure, r²SCAN, the screened hybrid HSE06 and the GGA PBEsol give each one's binding energy as the difference of two total energies (ΔSCF), without and with a whole core hole. Its electron leaves the cell, the valence electrons relax, and the atoms and the other core electrons are held. The hole has no spin, and there is no spin–orbit coupling. Such an energy holds a constant of the PAW file, so only its shift is given, from a reference in the same supercell. Our own code aligns each cell with the perfect one by its far atoms' core levels, and takes out the potential of a charged defect's images, as Kumagai and Oba's point charges (Phys. Rev. B 89, 195205) in the crystal's calculated static permittivity. Bader charges are from critic2, with the smooth valence density summed in the whole density's basins, so they can differ from all-electron ones. The warm-ups start from neutral atoms' density, which in a charged cell draws a harmless warning from VASP's mixer (BRMIX).", "definitions": "A positive shift is to a higher binding energy. It's that between two peaks of one sample, with one Fermi level, in the limit of few defects. A defect that moves the Fermi level also moves all the peaks together, which isn't counted. A charged defect's own potential is counted, with no screening by free carriers or by a nearby defect of the other sign. The initial-state part is from the Kohn–Sham core level in the ground state, and the screening part is the rest, which is negative where the electrons screen the hole better than at the reference. The final state is the one that an SCF with a closed shell reached, and there are no satellites, widths or intensities. Few atoms lie beside a dilute defect, so a shift doesn't show that its peak could be seen. A small v is a vacancy.", "lab_check": "This method missed its lab check, whose mark was a mean miss of 25%. On 36 shifts of a host's atom with one or two known bonds changed, r²SCAN's mean miss was 0.63 eV, or 56% of the measured shifts' mean size (59% in HSE06 and 52% in PBEsol). Of the 34 that were measured at 0.3 eV or more, it gave 33 the right sign and 1 almost no shift, but it gave the smaller shift of Si–H in silicon the wrong sign. All are lines of O, C, Si, Ge or As, so no metal's line was checked, and none was measured at a lone defect in a bulk crystal. They are of the same bond at a surface, at an interface or in a film, where its strain, screening and charge differ. Our shift was too large in 13 of the 14 where our defect was charged (mostly O–H), and too small in 15 of the 22 where it was neutral. On 6 shifts between two forms of a guest, mostly in heavily doped or implanted samples, r²SCAN's mean miss was 2.55 eV (89%), with every sign right. Most of that miss is from two shifts in SiO₂ between forms of opposite charge, which it made about 2.5 times too large.", "known_error": "In our tests in r²SCAN, a cell about twice as large moved 35 shifts at 16 charged defects by a mean 0.02 eV (1.5% of their mean size) and at most 0.08, and 12 shifts at 6 neutral ones by a mean 0.04 eV (6%) and at most 0.15, at a deep defect in silicon. A cutoff of 600 eV with harder PAW files for the light elements moved 20 shifts by a mean 0.01 eV (0.7%). Like atoms' core levels in the perfect cells differ by up to 0.04 eV, and mostly by under 0.01, so a shift of under 0.1 eV means little. Searching 61 defects again, with three times the random moves, found a lower state at 7 of their 183 stable charges (4%).", "notes": ["In our tests on a few gas molecules, the frozen core of this PAW file for Al put two Al 2p shifts a mean 0.15 eV (12%) off all-electron ΔSCF's in PySCF.", "In our test on one pair of gas molecules, the frozen core of this PAW file for B made the B 1s shift 7% larger than all-electron ΔSCF's in PySCF."], "lines": [{"line": "Al 2p", "atom": "Al1", "which": "the defect's own Al", "neighbours_in_r²SCAN": "3 N at 1.80 to 2.08 Å and 1 B at 2.09 Å", "against": "the line of Al_B(0) in the same crystal", "shift_eV": {"r²SCAN": 0.41, "HSE06": 0.47, "PBEsol": 0.43}, "agreement_between_methods": "The three methods agree on the sign. They span 0.06 eV, or 14% of their mean size.", "parts_in_r²SCAN_eV": {"initial_state": 0.97, "screening": -0.56}, "alignment_and_images_included_in_r²SCAN_eV": 0.0, "reference_sites_in_r²SCAN": [{"neighbours": "4 N at 1.75 to 2.09 Å", "Bader_charge_e": 2.4}]}, {"line": "B 1s", "atom": "B2", "which": "part of the defect itself, on no site of B's own or sharing one", "neighbours_in_r²SCAN": "2 B at 1.56 Å and 1 Al at 2.09 Å", "against": "the line of B in the perfect crystal", "shift_eV": {"r²SCAN": -2.93, "HSE06": -2.74, "PBEsol": -2.57}, "agreement_between_methods": "The three methods agree on the sign. They span 0.36 eV, or 13% of their mean size.", "parts_in_r²SCAN_eV": {"initial_state": -1.87, "screening": -1.06}, "alignment_and_images_included_in_r²SCAN_eV": 0.08, "reference_sites_in_r²SCAN": [{"neighbours": "3 N at 1.45 Å", "Bader_charge_e": 2.22}]}, {"line": "N 1s", "atom": "N5", "which": "the N whose bonds the defect changes most, or one of several such, which is on or near a site of its own, 1.8 Å from the nearest part of the defect", "neighbours_in_r²SCAN": "2 B at 1.42 to 1.43 Å and 1 Al at 1.80 Å", "against": "the line of N in the perfect crystal", "shift_eV": {"r²SCAN": -1.16, "HSE06": -1.16, "PBEsol": -1.09}, "agreement_between_methods": "The three methods agree on the sign. They span 0.07 eV, or 6% of their mean size.", "parts_in_r²SCAN_eV": {"initial_state": -0.91, "screening": -0.25}, "alignment_and_images_included_in_r²SCAN_eV": 0.08, "reference_sites_in_r²SCAN": [{"neighbours": "3 B at 1.45 Å", "Bader_charge_e": -2.22}]}], "structure_in_r²SCAN": {"shape": "One Al lies 0.95 Å from a 3-fold site of B, with 3 N at 1.80 to 2.08 Å and 1 B at 2.09 Å. One B lies 0.62 Å from a 3-fold site of N, with 2 B at 1.56 Å and 1 Al at 2.09 Å. Those two atoms are 2.09 Å apart.", "largest_force_eV_per_Å": 0.03, "triplet_above_the_closed_shell_at_this_structure_and_k_point_eV": 1.29, "nearest_and_most_shifted_atoms": {"columns": "atom, x, y and z (Å from the defect's middle), and initial-state shift (eV; Al 2p, B 1s and N 1s) from its own site in the perfect crystal, or for one of the defect's own atoms from its reference", "rows": ["Al1 0.616 0.341 0.775 +0.97", "B2 -0.616 -0.341 -0.775 -1.87", "B3 -0.325 -1.815 -0.370 -1.05", "B4 -1.765 0.630 -0.372 -1.15", "N5 2.140 -0.381 0.137 -0.91", "N6 0.735 2.011 0.101 -0.83", "N7 0.743 0.413 2.854 +1.54", "N8 -1.668 -2.420 -0.154 +0.05", "N9 -2.962 -0.212 -0.155 -0.01", "B10 -0.539 -0.328 3.083 +0.83", "N11 -1.756 2.037 -0.177 -0.38", "N12 0.895 -2.521 -0.174 -0.37", "B13 -2.919 -1.667 -0.155 +0.04", "B14 2.139 -1.781 -0.091 -0.47", "B15 -0.482 2.724 -0.100 -0.45", "B16 0.746 1.894 3.080 +0.84"]}, "references": {"Al_B(0)": "One Al lies 0.96 Å from a 3-fold site of B, with 4 N at 1.75 to 2.09 Å."}, "primitive_cell_Å": ["2.5040 0.0000 0.0000", "-1.2520 2.1685 0.0000", "0.0000 0.0000 6.6610"], "supercell_matrix": [[-2, 3, -1], [-2, 3, 1], [5, 3, -1]], "nearest_image_Å": 12.8}, "run_times": ["r²SCAN relaxation in VASP, with core levels and a triplet's single point, 2 runs (168 atoms): 502 to 542 s each on 16 vCPUs (Intel Xeon).", "r²SCAN relaxation of the perfect cell in VASP, with core levels (168 atoms): 107 s on 16 vCPUs (AMD EPYC).", "r²SCAN single point in VASP, and its Bader charges in critic2, 3 runs (168 atoms): 171 to 417 s each on 16 vCPUs (AMD EPYC, Intel Xeon).", "r²SCAN single points without a core hole and with each, in VASP, from a semilocal warm-up, 4 runs (168 atoms): 354 to 498 s each on 16 vCPUs (AMD EPYC, Intel Xeon).", "HSE06 single point without a core hole, in VASP, from a semilocal warm-up, 3 runs (168 atoms): 462 to 569 s each on 16 vCPUs (AMD EPYC, Intel Xeon).", "HSE06 single point with a core hole, in VASP, from a semilocal warm-up, 6 runs (168 atoms): 361 to 988 s each on 16 vCPUs (AMD EPYC).", "PBEsol single points without a core hole and with each, in VASP, from a semilocal warm-up, 4 runs (168 atoms): 113 to 194 s each on 16 vCPUs (AMD EPYC).", "PBEsol single point without a core hole, in VASP, from a semilocal warm-up (168 atoms): 57 s on 16 vCPUs (AMD EPYC)."]}